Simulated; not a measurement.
{"formula": "Co2Mn0.5V0.5Al", "space_group": "Fm-3m", "property": "random alloy", "of": {"alloy": "Co2Mn1-xVxAl", "x": 0.5}, "method": {"name": "r²SCAN on a special quasirandom cell of 64 atoms, at 0 K and without the entropy of mixing", "program": "The DFT code, and icet 4.0 for the arrangement", "known_error": "We have no test on such alloys, and in our tests on eight alloys of two metals, the mixing energy missed the measured or fitted one by 17 meV per atom on average, and by 48 in Cu–Au."}, "notes": ["Those differ slightly, which adds to the error of any difference between the runs, and can by itself fail a check.", "In our tests on metals, r²SCAN made strong magnets' moments 14% too large on average, and gave moments to many that have no magnetic order, which can also shift a mixing energy.", "The distances are means over each shared site's 8 nearest atoms.", "Our list of phases has no other structure of this formula, so none was compared.", "r²SCAN puts the magnetic metals Cr, Fe and Co too low in energy beside many of their compounds, so one that has been made can seem unstable, most of all where that element is among its competing phases. In our tests, the formation energies of CoSb, Co₂P, Zr₂Co, HfCo₂, FeGe, FeSi and Cr₃Si lay about 0.1 to 0.2 eV per atom above measured ones, but those of Pt's alloys with Cr or Fe (CrPt₃, FePt, FePt₃ and Fe₃Pt) lay about as far below."], "values": {"mixing_energy_meV_per_atom": -28.5, "interaction_parameter_eV_per_shared_site": -0.455, "formation_energy_eV_per_atom": -0.426, "net_spin_moment_μB_per_atom": 0.75, "mean_sizes_of_spin_moments_in_atomic_spheres_μB": {"Co": 0.98, "Mn": 3.18, "V": 0.37, "Al": 0.06}, "density_g_per_cm3": 7.1, "volume_Å3_per_atom": 11.57, "volume_above_vegards_law_percent": 0.4, "mean_nearest_neighbour_distances_Å": {"Co–Mn": 2.49, "Co–V": 2.44}}, "structure": {"cell": {"a": 5.698}, "sites": [["Co", "8c", 0.25, 0.25, 0.25], [{"Mn": 0.5, "V": 0.5}, "4a", 0, 0, 0], ["Al", "4b", 0.5, 0.5, 0.5]], "relaxed_in": "r²SCAN", "starting_structure": "one between the relaxed Co2MnAl and Co2VAl, both begun in the structure of Co2MnAl, which is a calculated one from the Materials Project"}, "ground_state": {"method": "r²SCAN", "program": "dft", "energy_above_hull_meV_per_atom": 0}, "notes_on_the_results": {"notes": ["Among measured and predicted phases the hull is of Co2VAl (Fm-3m), CoAl (Pm-3m), MnCo2 (Cmmm) and Mn2Co (I4/mmm), and lies 3 meV per atom below the end members in this structure, from which the mixing energy is taken. The alloy lies below that hull.", "The mixing energy takes the end members on the cell's own k-points, and would be −28.5 meV per atom with them on their usual meshes. In our tests on small cells of metals, the k-points left errors of up to 4 meV per atom in the mixing energy.", "The cell's spins were started in the ferromagnetic order that was found for Co2MnAl, but any on V as they lie in Co2VAl. No other start was tried, so a lower state may exist, and a real alloy's spins may be disordered. The mixing energy is taken from each end member's own lowest state, which for Co2VAl is ferromagnetic.", "Of its spins, 8 of the 8 on V ended against the net moment, and none had turned over.", "The structure is the supercell's average, in Co2MnAl's symmetry, and the atoms lie up to 0.06 Å from its sites. A learned potential took the relaxation's first steps, and DFT finished it.", "The formation energy is relative to ferromagnetic fcc Co (lower in r²SCAN than its usual form), antiferromagnetic δ-Mn (lower in r²SCAN than its usual form), bcc V and fcc Al."]}, "run_times": {"this_property": ["r²SCAN single point, 19 runs: from 4 s (4 atoms, 6×6×6 k-mesh, spin-polarised) to 28 s (16 atoms, 256 k-points, spin-polarised, light settings) on 4 vCPUs (AMD EPYC), summing to 3.6 min.", "r²SCAN single point, 4 runs (spin-polarised): from 10 s (16 atoms, 256 k-points, light settings) to 9.4 min (64 atoms, 5×5×5 k-mesh) on 16 vCPUs (AMD EPYC), summing to 10 min.", "r²SCAN relaxation, 2 runs (4 atoms, spin-polarised): 8 s (9×9×9 k-mesh, 4 steps) and 9 s (1,024 k-points, 5 steps) on 4 vCPUs (AMD EPYC).", "r²SCAN relaxation, 10 runs (spin-polarised): from 7 s (8 atoms, 500 k-points, 6 steps) to 11 min (64 atoms, 4×4×4 k-mesh, 4 steps) on 16 vCPUs (AMD EPYC), summing to 13 min.", "r²SCAN single point, 4 runs (spin-polarised, light settings): from 9 s (4 atoms, 1,024 k-points) to 1.7 min (8 atoms, 512 k-points) on 4 vCPUs (AMD EPYC), summing to 2.4 min.", "r²SCAN single point with band energies, 4 runs (4 atoms, 17×17×17 k-mesh, spin-polarised): from 11 s (bands at 5 k-points) to 15 s (bands at 145 k-points) on 4 vCPUs (AMD EPYC), summing to 51 s.", "The learned potential PET-OMat, first guess at the structure, which DFT may not use (4 atoms): 8 s on 4 vCPUs (Intel Xeon).", "The learned potential PET-OMat, relaxations of the shaken end members, with the choice of their supercell (64 atoms): 13 s on 4 vCPUs (Intel Xeon).", "icet and the learned potential PET-OMat, search for a special quasirandom structure, and its relaxation to start DFT from (64 atoms): 15 s on 4 vCPUs (Intel Xeon).", "Together these used 6.6 vCPU-hours.", "Its runs, timed or not, include those on its pure end members."]}}